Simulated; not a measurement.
{"formula": "Ca2Au3GaAl4", "space_group": "P-4m2", "property": "surface energy and work function", "of": {"face": "(1 0 0)", "terminations": ["CaAu2Al2, with CaAuGaAl2 at 2.15 Å beneath it as cut", "CaAuGaAl2, with CaAu2Al2 at 2.15 Å beneath it as cut"]}, "method": {"name": "r²SCAN on a slab", "program": "dft", "known_error": "In our r²SCAN tests, work functions were 0.2 eV too low on average and up to 0.7 (37 faces of 16 crystals), and five elements' mean surface energies within 21% of measurement; compounds' are untested."}, "notes": ["The surface stress is rough: in our test on one face of a metal, it went from 0.8 to 1.9 N/m with the mesh and the thickness.", "The cut breaks 12.9 Ca–Al (3.28 to 3.47 Å), 10.8 Ca–Au (3.30 to 3.44 Å), 6.5 Au–Al (2.58 to 2.60 Å), 4.3 Al–Al (3.04 Å), 4.3 Au–Ga (3.04 Å), 2.2 Ca–Ga (3.44 Å) and 2.2 Ga–Al (2.60 Å) bonds per nm², for the two new faces together.", "The slab's two sides differ, so its energy and stress are their means, and any pair of numbers is in the order of the terminations.", "The slab is bare and stoichiometric. A learned potential (PET-OMat) chose its cut and starting positions, from which r²SCAN relaxed it, with its middle held. A reconstruction may have been missed, and no other thickness was tried.", "The values leave out spin–orbit coupling."], "values": {"mean_surface_energy_J_per_m2": 1.07, "work_function_eV": [4.0, 4.02], "mean_tensile_surface_stress_averaged_over_directions_N_per_m": 1.0, "outer_atoms_move_out_from_slab_middle_A": [{"Ca": -0.16, "Au": -0.11, "Al": {"least": -0.06, "greatest": 0.28}}, {"Ca": -0.1, "Au": -0.14, "Ga": 0.23, "Al": {"least": -0.1, "greatest": 0.07}}]}, "structure": {"cell": {"a": 4.303, "c": 10.795}, "sites": [["Ca", "2g", 0, 0.5, 0.2482], ["Au", "1a", 0, 0, 0], ["Au", "2g", 0, 0.5, 0.6326], ["Ga", "1b", 0.5, 0.5, 0], ["Al", "1c", 0.5, 0.5, 0.5], ["Al", "1d", 0, 0, 0.5], ["Al", "2g", 0, 0.5, 0.8641]], "relaxed_in": "r²SCAN", "starting_structure": "a calculated one from the Alexandria database", "slab": {"atoms": 30, "thickness_A": 12.9, "surface_cell": {"a": 4.3, "b": 10.8, "gamma": 90.0}}}, "ground_state": {"method": "r²SCAN", "program": "dft", "energy_above_hull_meV_per_atom": 25, "magnetic_order": "none"}, "run_times": {"this_property": ["The learned potential PET-OMat, first guess at the structure, which DFT may not use (10 atoms): 11 s on 4 vCPUs (AMD EPYC).", "The learned potential PET-OMat, screening and relaxations of candidate slabs, 3 runs (at most 112 atoms): from 32 s (1 face) to 5.7 min (13 faces) on 16 vCPUs (AMD EPYC), summing to 6.9 min.", "r²SCAN relaxation in a fixed cell, 4 runs (cell with vacuum): from 15 s (10 atoms, 81 k-points, 4 steps) to 99 s (30 atoms, 36 k-points, 4 steps) on 16 vCPUs, summing to 3.4 min.", "r²SCAN single point, 5 runs: from 16 s (10 atoms, 1,183 k-points) to 72 s (40 atoms, 45 k-points, cell with vacuum) on 16 vCPUs (AMD EPYC), summing to 3.7 min.", "r²SCAN single point, 2 runs (10 atoms, 169 k-points, cell with vacuum): 29 to 30 s each on 4 vCPUs (AMD EPYC).", "Together these used 3.8 vCPU-hours.", "These runs were for 4 cuts of its faces together."]}}